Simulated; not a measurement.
{"formula": "Ca3HfZr2N6", "space_group": "C2/m", "property": "point defect", "of": {"defect": "N vacancy", "site": ["N", "4i", 0.1744, 0, 0.0638]}, "method": {"name": "r²SCAN supercell at one k-point, searched from several starting structures in PBEsol, corrected for its size, and set against HSE06's band edges", "program": "VASP 6.6.1, with our DFT code for the band edges and the permittivity, and pydefect 0.10.1 for the correction", "known_error": "Seven anion vacancies' levels were 0.6 eV from measured ones on average; formation energies were 0.5 eV off for Schottky and Frenkel pairs, nearly all in halides, and a like calculation of neutral oxygen vacancies was 0.8 eV off."}, "caution": "Some of these results are doubtful; see the notes after them.", "structure": {"cell": {"a": 14.691, "b": 3.3, "c": 6.767, "beta": 105.31}, "sites": [["Ca", "2a", 0, 0, 0], ["Ca", "4i", 0.3335, 0, 0.6664], ["Hf", "2c", 0, 0, 0.5], ["Zr", "4i", 0.3337, 0, 0.1672], ["N", "4i", 0.1578, 0, 0.6016], ["N", "4i", 0.1744, 0, 0.0638], ["N", "4i", 0.4927, 0, 0.2718]], "relaxed_in": "r²SCAN", "starting_structure": "a calculated one from the Alexandria database"}, "values": {"host_band_gap_eV": 1.41, "stable_charges": [3, 2, 1], "further_charges_may_be_stable": true, "transition_levels": [{"charges": "+3/+2", "above_valence_band_eV": 0.38, "below_conduction_band_eV": 1.03}, {"charges": "+2/+1", "above_valence_band_eV": null, "below_conduction_band_eV": null}], "formation_energy_with_fermi_level_at_valence_band_top_eV": {"+3": -2.79, "+2": -2.41, "+1": null}, "formation_energy_with_fermi_level_in_mid_gap_eV": -1.0, "growth_for_these_energies": {"favours_the_defect": "most", "chemical_potentials_from_elements_at_0_K_eV": {"N": -3.12}, "in_equilibrium_with": ["elemental Ca", "solid CaZrN₂ from the Materials Project", "solid CaZr₂N₃ from our own calculations"]}, "opposite_growth": {"chemical_potentials_from_elements_at_0_K_eV": {"N": -1.03}, "in_equilibrium_with": ["N₂ gas at 1000 K and 1 bar"], "adds_to_formation_energy_eV": 2.09}, "unpaired_electrons": {"+3": 0, "+2": 1}, "capture_of_a_carrier": {"charge_before": 3, "captures": "electron", "zero_phonon_line_eV": 1.03, "relaxation_energy_eV": 0.47, "mean_phonon_energy_meV": 56, "huang_rhys_factor": 8.5, "classical_barrier_to_nonradiative_capture_eV": 0.17, "emission_peak_if_radiative_eV": 0.56, "emission_width_at_300_K_eV": 0.43}}, "ground_state": {"method": "r²SCAN", "program": "our DFT code", "energy_above_hull_meV_per_atom": 1, "magnetic_order": "none"}, "notes_on_the_results": {"notes": ["Charges from +3 to +1 were calculated, in a supercell of 72 atoms whose images lie 9.9 Å apart. There, at one mean-value k-point, away from Γ, VASP relaxed seven defect structures with PBEsol, and then, with r²SCAN, the best at each charge that the defect held. A relaxation stops, often at its first step in the second functional, once it is predicted to gain under 4 meV more in the first or 8 meV in the second, and that gain is counted. One that runs out of steps may have up to 50 meV left. The size correction (after Kumagai and Oba) uses a static permittivity of 29 to 93 by axis. Of three sites it is on the one that is lowest at a charge of +3, by 0.01 and 0.02 eV in PBEsol. Its other charges were started only there, and on another site its levels may differ.", "Aligned by the mean electrostatic potential, HSE06's valence-band top lies 0.45 eV below r²SCAN's, and its conduction-band bottom 0.12 eV above r²SCAN's, whose gap is 0.85 eV with the supercell's settings. These values leave out spin–orbit coupling, which narrows the ground state's gap by 0.02 eV. Unless it is said below, a deep level stays put while those edges move, so its depth changes by that edge's shift.", "The level (+2/+1) isn't given: a further electron may well be held like the one before it, but this method can't show how deeply. It isn't known whether the defect can turn negative.", "At a charge of +3, its 3 nearest Zr (at first 2.26 Å away) move about 0.2 Å outwards, and its 3 nearest Ca (at first 2.49 Å away) move about 0.15 Å outwards. At a charge of +2, with one unpaired electron and 58% of the atoms' spin on three Zr and three Ca, its 3 nearest Zr (at first 2.26 Å away) move about 0.15 Å outwards, and its 3 nearest Ca (at first 2.49 Å away) move about 0.1 Å outwards.", "At a charge of +3 the defect can capture an electron from the conduction-band bottom, which frees 1.03 eV. The atoms then move, by 1.1 amu^½ Å in mass-weighted distance, and give 0.47 eV to phonons, so the emission peaks at 0.56 eV. Of that relaxation, 0.27 eV is the correction for the cell's size, mostly for the ions' polarisation beyond it. The motion and its forces are only those within the cell. By the forces that set off that motion, the phonons' mean energy is 56 meV, and so the Huang–Rhys factor is 8.5. That makes the band 0.38 eV wide at half its height in the cold, and 0.43 eV at 300 K. The two states' parabolas cross 0.17 eV up, which is the classical barrier to capture without light. Any error in HSE06's gap passes into these energies. Stiff modes rule the phonons' mean energy, so the Huang–Rhys factor is a lower bound. In our tests in GaN, this method's emission peaks were 0.15 to 0.9 eV too low.", "These further numbers aren't settled. By r²SCAN's own states, at +3, +2 and +1, (+2/+1) lies 0.22 eV inside the conduction band. A carrier in a wide orbital is counted from its band edge there, and moves with it from r²SCAN to HSE06. The energy of so spread an electron depends on the cell. At its one k-point, the perfect crystal's lowest empty level lies 0.27 eV above the conduction-band bottom.", "Whether a charge more negative than +1 is stable isn't known, since that turns on an energy that this method can't give.", "These numbers aren't settled, and are only for information. With the Fermi level at the valence-band top, the formation energy came out at −1.00 eV or less at a charge of +1 and 0.41 eV or less at 0. A bound isn't a run's energy, but that of the next charge with a weakly bound carrier added.", "N₂ is taken as no richer than at 1000 K and 1 bar, and all else is at 0 K. With the Fermi level less than 1.21 eV above the valence-band top its energy is below zero, so it would form until it had pushed the Fermi level back.", "The level (+3/+2) lies inside r²SCAN's own valence band, and would leave the gap if it moved with that edge to HSE06's.", "The remaining notes are on the crystal's structure and ground state.", "At its size, the gap in r²SCAN is typically 20 to 40% too narrow, by our tests, and can be under half the real one."]}, "run_times": {"this_property": ["Our DFT code, r²SCAN single point (12 atoms, 64 k-points): 11 s on 4 vCPUs (AMD EPYC).", "Our DFT code, HSE06 single point with band energies (12 atoms, 96 k-points, bands at 2 k-points): 52 min on 16 vCPUs (AMD EPYC).", "Our DFT code, r²SCAN single point with band energies (12 atoms, 135 k-points, bands at 4 k-points): 20 s on 4 vCPUs (Intel Xeon).", "Our DFT code, r²SCAN DFPT Γ-point phonons, permittivity and Born charges with their ground state (12 atoms, 160 k-points, further k-points of its own for the field's response): 89 s on 16 vCPUs (AMD EPYC).", "pydefect, finite-size charge corrections, 12 runs: 2 to 3 s each on 4 vCPUs (AMD EPYC), summing to 31 s.", "Its runs, timed or not, include those on the perfect crystal, and any on an element, but not those behind its hull of competing phases."]}}